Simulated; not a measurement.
{"formula": "MnRh6Ga", "space_group": "P4/mmm", "property": "magnetic ground state among collinear orders", "method": {"name": "r²SCAN", "program": "dft", "known_error": "On metals of V to Ni other than oxides and halides in our tests, it told rightly whether a magnet has a net moment or is an antiferromagnet in 82 of 96, made strong magnets' net moments 14% too large on average, and gave moments to 13 of 22 that have no magnetic order. Its competing phases and elements may have used any of our builds. Put on one zero, their energies agreed within 0.13 meV per atom in nine of ten, but about one magnetic run in fifty ended in another state."}, "notes": ["The moments are spins alone, and a site's is that within a sphere whose radius is about 0.4 of its atom's shortest bond.", "A label such as Rh2 counts that element's sites, in the structure's order.", "Plain r²SCAN's moments in the antiferromagnetic metals that we tested were about right where the measured ones are large, but 1 to 2 μB too high where those are about 2 μB or less. Plain r²SCAN also gives moments, small or large, to many metals that have no magnetic order."], "caution": "Some of these results are doubtful; see the notes after them.", "values": {"magnetic_order": "antiferromagnetic", "kind_of_order_is_decided_in_this_method": true, "net_moment_μB_per_formula_unit": 0.0, "site_moments_μB": {"Mn": [3.61, -3.61], "Rh2": [0.03, -0.03]}, "list_of_orders": [{"order": "the ground state's order (spins opposed in none of the Mn–Mn pairs at 3.81 Å and all at 5.37 Å)", "energy_meV_per_magnetic_atom": -75}, {"order": "spins opposed in none of the Mn–Mn pairs at 3.81 Å and half at 5.37 Å", "energy_meV_per_magnetic_atom": -44}, {"order": "parallel spins", "energy_meV_per_magnetic_atom": 0}, {"order": "spins opposed in all of the Mn–Mn pairs at 3.81 Å and none at 5.37 Å", "energy_meV_per_magnetic_atom": 43}]}, "structure": {"cell": {"a": 5.378, "c": 3.79}, "sites": [["Mn", "1a", 0, 0, 0], ["Rh", "2f", 0, 0.5, 0], ["Rh", "4k", 0.2495, 0.2495, 0.5], ["Ga", "1c", 0.5, 0.5, 0]], "relaxed_in": "r²SCAN", "starting_structure": "a calculated one from the Alexandria database"}, "ground_state": {"method": "r²SCAN", "program": "dft", "energy_above_hull_meV_per_atom": 73}, "notes_on_the_results": {"notes": ["By their coarse meshes of k-points, the list's energies can be several meV off.", "Spins are parallel out to 3.79 Å, and opposed in all of the Mn–Mn pairs at 5.38 Å and in all at 6.58 Å. The spins form alternating (110) layers, 3.8 Å apart.", "This is the lowest state found from six collinear starts. The list's distances and energies, per Mn, are from rougher runs with fewer k-points, on the structure relaxed from parallel spins. With the two compared states relaxed and with the full k-points, this state lies 75 meV per Mn below parallel spins. The list leaves out further states, from +45 up."]}}